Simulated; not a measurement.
{"property": "cleavage", "host": "HfB2", "host_structure": "AlB2-type", "plane": "(0 0 0 1)", "series": ["The cleavage of AlB2-type HfB2", "The cleavage of AlB2-type crystals on (0 0 0 1)"], "definition": "The work of separation is the energy to part the crystal at a cut, per unit area, and so is the sum of the two new faces' energies. The rigid one moves the two sides apart with no atom relaxed, and the traction is its slope with the opening. The cut is the one with the lowest relaxed work that was found in the plane's own cell, and the lowest work also counts any wider cell that was searched. Griffith's toughness is the stress intensity at which a sharp mode-I crack on this plane releases the lowest work, by anisotropic elasticity in plane strain. It is given as a range over the directions of the crack's front. It leaves out lattice trapping and plastic flow, so a ductile metal's real toughness is far higher. The z axis is the plane's normal, so a slab's upper face is (0 0 0 1).", "method": "r²SCAN in VASP 6.6.1 (a patched build), on 15 atoms that are 17.4 Å thick, in a cell of 3.14 × 3.14 Å at 60°, with about 12.5 Å of vacuum once they're apart. The learned potential PET-MAD ranked 2 cuts of the plane's own cell, and searched the lowest for other forms, in 60 relaxations from shakes and bursts of heat. It searched 1 doubled cell and the 2×2 one likewise, for reconstructions and stepped cuts, in 318 more. r²SCAN then relaxed the starts that are listed, and every value and structure here is DFT's. No atom was added or removed, and a reconstruction of a longer period would be missed. Proposed forms in which a layer peels off were left out, since in a metastable crystal they begin another phase. So were clean faces on which the search's heat or hard shakes had put an atom on another element's site, or sunk one metal below another, which takes diffusion. The slab's middle, with 3 of its atoms, was held as in the crystal. The rest was relaxed on 81 k-points, and the energy is on 225 k-points, with Methfessel–Paxton smearing of 0.2 eV and, where its faces differ, a dipole correction. A relaxation had that only if the slab has a gap and its two vacuum levels differ by over 1 eV. The closed cell has the same points in the plane, and its cut was opened by lengthening its third vector, with fewer points along that as it opens, which can move the curve's tail by up to 3% of the work. All values are from plane waves to 600 eV and the PAW datasets Hf_sv_GW and B_GW. Stresses were corrected for the basis's Pulay stress. Moments, parallel on each face, were tried on any d elements among the atoms that lose bonds. A magnetic state is given if it's over 4 meV lower, so where moments are just setting in, a traction can be too high by a few per cent of the peak. PBEsol, RPBE and r²SCAN+rVV10 repeated the key energies, and the traction at r²SCAN's peak, as single points on its structures, strained to their own lattices, but for r²SCAN+rVV10, which is on r²SCAN's. The other functionals had the starting moments of r²SCAN's magnetic states, and tried no others. Bader's charges are from critic2. Neighbours are listed out to 2.21 Å, or to 1.22 times the nearest one's distance if that is more, and gaps are those on the k-mesh. There is no spin–orbit coupling, zero-point motion or temperature.", "known_errors": "The main method missed its check against published measurements, most of them taken from abstracts or at second hand: Griffith's toughness was off by 64% (1.3 MPa√m) at the median of 12 measured planes of metallic crystals, and too low in 9, as plastic flow adds to the real one, and the order was right in 60% of the pairs whose measurements differ by over 30%. The plane of lowest toughness was one that is seen to cleave most readily in 36 of 47 crystals. In a sample of planes, a finer k-mesh or a thicker slab moved the work by under 1%, but by 3% where a face reconstructs deeply. Single points in a second code, our DFT code, on the same structures gave most works within 2%, and all within about 4%. With dispersion a slab still attracts its images: twice the vacuum raised such functionals' works by up to 0.013 J/m², which is 3% of a layered crystal's. A harder search of the wider cells was then added wherever a wider form competes, except in metallic elements, but such a plane may have a still lower one. The traction is that of the cut of the lowest rigid work, and on the learned potential another cut's peak is over 10% lower in 4% of planes.", "doubts": ["Some of these results are doubtful; see the notes after them."], "rigid_work_of_separation_J_per_m2": {"r2SCAN": 8.48, "PBEsol": 8.63, "RPBE": 7.46, "r2SCAN+rVV10": 9.06}, "relaxed_work_of_separation_J_per_m2": {"r2SCAN": 8.26, "PBEsol": 8.45, "RPBE": 7.29, "r2SCAN+rVV10": 8.85}, "agreement_on_the_lowest_work": "The methods span 1.56 J/m², or 19% of their mean size.", "peak_traction_GPa": {"r2SCAN": 52.1, "PBEsol": 52.9, "RPBE": 47.0, "r2SCAN+rVV10": 53.4}, "agreement_on_the_traction": "The methods span 6.4 GPa, or 12% of their mean size.", "opening_at_the_peak_r2SCAN_ang": 0.67, "Griffith_toughness_r2SCAN_MPa_sqrt_m": [2.06, 2.06], "stiffness_along_the_normal_r2SCAN_GPa": 469, "cut": {"bonds_broken_in_the_cell": "6 Hf–B of 2.51 Å", "outermost_atoms": "2 B on the upper face and 1 Hf on the lower", "gap_between_its_atomic_planes_ang": 1.74, "bonds_broken_per_nm2": 70.4, "rigid_work_per_broken_bond_r2SCAN_eV": 0.75}, "perfect_crystal_r2SCAN": {"space_group": "P6/mmm (191)", "conventional_cell_to_which_the_indices_refer": {"a_ang": 3.136, "c_ang": 3.482, "gamma": 120.0}, "atoms": [{"element": "Hf", "neighbours_ang": "12 B at 2.512", "bader_charge_e": 1.64}, {"element": "B", "neighbours_ang": "3 B at 1.811", "bader_charge_e": -0.82}]}, "rigid_opening_r2SCAN": {"columns": ["opening_ang", "energy_J_per_m2", "traction_GPa"], "rows": ["0 | 0.0 | 0.07", "0.15 | 0.203 | 25.1", "0.3 | 0.703 | 40.3", "0.45 | 1.377 | 48.4", "0.6 | 2.111 | 51.8", "0.67 | 2.474 | 52.1", "0.8 | 3.147 | 51.0", "1.05 | 4.356 | 45.2", "1.4 | 5.759 | 35.2", "1.9 | 7.128 | 19.8", "2.6 | 8.006 | 7.27", "3.6 | 8.359 | 1.37", "apart | 8.477 | –"]}, "starts_on_the_coarser_mesh_r2SCAN": [{"start": "the rigid cut", "work_J_per_m2": 8.28}, {"start": "a trial of moments", "work_J_per_m2": 8.26, "ended": "as the one given"}, {"start": "a shake of the best", "work_J_per_m2": 8.26}], "relaxed_slab_r2SCAN": {"work_function_eV": {"upper_face": 6.21, "lower_face": 4.38}, "moment_muB_per_cell": 0.94, "outermost_atoms_of_the_upper_face": [{"element": "B", "depth_ang": 0.0, "moved_outwards_ang": -0.08, "moved_sideways_ang": 0.0, "neighbours_ang": "3 B at 1.811", "bader_charge_e": -0.46, "moment_muB": 0.0}, {"element": "Hf", "depth_ang": 1.62, "moved_outwards_ang": 0.04, "moved_sideways_ang": 0.0, "neighbours_ang": "6 B at 2.427, 6 B at 2.539", "bader_charge_e": 1.72, "moment_muB": 0.0}], "outermost_atoms_of_the_lower_face": [{"element": "Hf", "depth_ang": 0.0, "moved_outwards_ang": -0.04, "moved_sideways_ang": 0.0, "neighbours_ang": "6 B at 2.469", "bader_charge_e": 0.94, "moment_muB": 0.52}, {"element": "B", "depth_ang": 1.68, "moved_outwards_ang": 0.02, "moved_sideways_ang": 0.0, "neighbours_ang": "3 B at 1.811", "bader_charge_e": -0.88, "moment_muB": 0.0}], "structure": {"cell_ang": [[3.136, 0.0, 0.0], [1.568, 2.716, 0.0], [0.0, 0.0, 28.2]], "atoms_ang": ["Hf 0.000 0.000 6.290", "B -1.568 -0.905 7.968", "B -1.568 0.905 7.968", "Hf 0.000 0.000 9.720", "B -1.568 -0.905 11.467", "B -1.568 0.905 11.467", "Hf 0.000 0.000 13.215", "B -1.568 -0.905 14.956", "B -1.568 0.905 14.956", "Hf 0.000 0.000 16.688", "B -1.568 -0.905 18.439", "B -1.568 0.905 18.439", "Hf 0.000 0.000 20.220", "B -1.568 -0.905 21.836", "B -1.568 0.905 21.836"]}}, "notes_on_the_results": {"doubts": ["From either of two starts, a single point for PBEsol's value kept under half the moments of the state that it repeats, so it may be another magnetic state's.", "From either of two starts, a single point for RPBE's value kept under half the moments of the state that it repeats, so it may be another magnetic state's.", "r²SCAN gave the host's atoms at the faces moments of up to 0.52 μB, though the crystal isn't a magnet. It tends to overstate metals' magnetism."]}, "run_times": ["r²SCAN relaxation of the crystal, in VASP (3 atoms): 289 s on 16 vCPUs (AMD EPYC).", "a search of cuts and their faces on the learned potential PET-MAD (15 atoms): 172 s on 16 vCPUs (AMD EPYC).", "r²SCAN relaxation of a slab, in VASP, 2 runs (15 atoms): 324 to 630 s each on 16 vCPUs (AMD EPYC).", "r²SCAN relaxation of a slab, from a shake, in VASP (15 atoms): 916 s on 16 vCPUs (AMD EPYC).", "r²SCAN single point of the closed cell, in VASP (15 atoms): 156 s on 16 vCPUs (AMD EPYC).", "r²SCAN single point of a slab, in VASP, 3 runs (15 atoms): 852 to 1,490 s each on 16 vCPUs (AMD EPYC, Intel Xeon).", "r²SCAN single point of a partly opened cut, in VASP, 11 runs (15 atoms): 116 to 312 s each on 16 vCPUs (AMD EPYC, Intel Xeon).", "PBEsol relaxation of the crystal, in VASP (3 atoms): 40 s on 16 vCPUs (AMD EPYC).", "PBEsol single point of the closed cell, in VASP (15 atoms): 60 s on 16 vCPUs (AMD EPYC).", "PBEsol single point of a slab, in VASP, 3 runs (15 atoms): 339 to 1,032 s each on 16 vCPUs (AMD EPYC, Intel Xeon).", "PBEsol single point of a partly opened cut, in VASP (15 atoms): 71 s on 16 vCPUs (AMD EPYC).", "RPBE relaxation of the crystal, in VASP (3 atoms): 40 s on 16 vCPUs (AMD EPYC).", "RPBE single point of the closed cell, in VASP (15 atoms): 70 s on 16 vCPUs (AMD EPYC).", "RPBE single point of a slab, in VASP, 3 runs (15 atoms): 126 to 1,119 s each on 16 vCPUs (AMD EPYC, Intel Xeon).", "RPBE single point of a partly opened cut, in VASP (15 atoms): 138 s on 16 vCPUs (Intel Xeon).", "r²SCAN+rVV10 single point of the closed cell, in VASP (15 atoms): 102 s on 16 vCPUs (AMD EPYC).", "r²SCAN+rVV10 single point of a slab, in VASP, 2 runs (15 atoms): 582 to 1,769 s each on 16 vCPUs (AMD EPYC).", "r²SCAN+rVV10 single point of a partly opened cut, in VASP (15 atoms): 189 s on 16 vCPUs (AMD EPYC).", "a search of faces in a wider cell on the learned potential PET-MAD, 2 runs (30 to 60 atoms): 285 to 749 s each on 16 vCPUs (AMD EPYC, Intel Xeon).", "r²SCAN phonons and stiffness of the unstrained crystal, in VASP (24 atoms): 885 s on 32 vCPUs (AMD EPYC)."]}